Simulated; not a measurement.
{"formula": "HfNbSi", "space_group": "I4/mmm", "property": "relaxed structure and formation energy", "method": {"name": "r²SCAN", "program": "dft", "known_error": "On alloys and other crystals with few anions or none in our tests, it missed measured formation enthalpies by 0.05 eV per atom and volumes by 1.5% on average. Its competing phases and elements may have used any of our builds. Put on one zero, their energies agreed within 0.13 meV per atom in nine of ten, but about one magnetic run in fifty ended in another state."}, "notes": ["A learned potential took the relaxation's first steps, and DFT finished it. No distortion of lower symmetry was looked for, except any that an order of spins or orbitals brings, so the crystal may be unstable against one.", "The values with spin–orbit coupling rest on a further run, with no atom moved. All the others leave it out.", "The hull is built from a list of measured and predicted phases of these elements, in the same method. Most of those were relaxed by a learned potential and then loosely by DFT, which in a few left the potential's cell as it was.", "In our tests the cohesive energies of 22 transition metals missed by 0.4 eV per atom on average, and a compound carries its elements' errors in proportion.", "The states at the Fermi level are averaged over about 0.1 eV.", "The formation energy is relative to hcp Hf, bcc Nb and diamond Si."], "values": {"formation_energy_eV_per_atom": -0.74, "energy_above_hull_meV_per_atom": 30, "cohesive_energy_eV_per_atom": 6.56, "band_gap_eV": 0.0, "states_at_fermi_level_per_eV_per_atom": 0.45, "unenhanced_sommerfeld_coefficient_mJ_per_K2_per_mol_of_atoms": 1.07, "density_g_per_cm3": 9.36, "volume_Å3_per_atom": 17.71, "magnetic_order": "none", "formation_energy_with_spin_orbit_eV_per_atom": -0.741, "band_gap_with_spin_orbit_eV": 0.0, "states_at_fermi_level_with_spin_orbit_per_eV_per_atom": 0.46, "dimensions_of_bonding": 3, "is_polar": false, "nearest_neighbours_Å": {"Nb–Nb": 2.69, "Hf–Si": 2.74}, "neighbours": {"Hf": "5 Si (1 at 2.74 and 4 at 2.77 Å), 4 Nb at 3.23 Å and 4 Hf at 3.42 Å", "Nb": "4 Nb at 2.69 Å, 4 Si at 2.74 Å and 4 Hf at 3.23 Å [distorted cuboctahedron]", "Si": "5 Hf (1 at 2.74 and 4 at 2.77 Å) and 4 Nb at 2.74 Å"}, "shortest_distances_of_other_pairs_Å": {"Si–Si": 3.81}, "lowest_mixture_of_other_formulas": [{"formula": "Hf2Si", "space_group": "I4/mcm", "share_of_atoms": 0.5, "formation_energy_eV_per_atom": -0.789, "structure_is_from": "the Materials Project"}, {"formula": "Nb5Si3", "space_group": "I4/mcm", "share_of_atoms": 0.444, "formation_energy_eV_per_atom": -0.738, "structure_is_from": "the Materials Project"}, {"formula": "Nb", "share_of_atoms": 0.056}], "energy_above_that_mixture_meV_per_atom": -17}, "structure": {"cell": {"a": 3.81, "c": 14.642}, "sites": [["Hf", "4e", 0, 0, 0.1781], ["Nb", "4c", 0, 0.5, 0], ["Si", "4e", 0, 0, 0.3651]], "relaxed_in": "r²SCAN", "before_relaxation": {"source": "a calculated one from the Alexandria database", "space_group": "I4/mmm", "cell": {"a": 3.825, "c": 14.678}, "sites": [["Hf", "4e", 0, 0, 0.1784], ["Nb", "4c", 0, 0.5, 0], ["Si", "4e", 0, 0, 0.365]]}}, "notes_on_the_results": {"notes": ["The crystal lies 30 meV per atom above another structure of this formula, one from OQMD in space group Pnma. That structure has a formation energy of −0.770 eV per atom and 17.6 Å³ per atom, and is listed with 12 atoms in its primitive cell. On its own mesh of k-points, that structure's gap is zero in r²SCAN.", "No lower state came from starting with parallel or opposed spins."]}, "run_times": {"relaxation_and_ground_state": ["The learned potential PET-MAD, first guess at the structure, which DFT may not use (6 atoms): 12 s on 4 vCPUs (AMD EPYC).", "r²SCAN single point, 11 runs: from 6 s (6 atoms, 392 k-points, light settings) to 21 s (12 atoms, 196 k-points, spin-polarised, light settings) on 4 vCPUs (Intel Xeon), summing to 2.1 min.", "r²SCAN single point, 2 runs (12 atoms, spin-polarised, light settings): 13 s (200 k-points) and 51 s (288 k-points) on 16 vCPUs (Intel Xeon).", "r²SCAN relaxation (6 atoms, 400 k-points, 5 steps): 13 s on 4 vCPUs (Intel Xeon).", "r²SCAN single point with band energies (6 atoms, 400 k-points, bands at 184 k-points): 18 s on 4 vCPUs (Intel Xeon).", "r²SCAN single point with density of states (6 atoms, 243 k-points, 1,944-point k-mesh for the density of states): 15 s on 4 vCPUs (Intel Xeon).", "r²SCAN+SOC single point with density of states (6 atoms, 243 k-points, 1,944-point k-mesh for the density of states): 17 s on 16 vCPUs (Intel Xeon).", "Together these used 34 vCPU-minutes."]}}